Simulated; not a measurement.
{"formula": "Sr2YPd4Sn3", "space_group": "P-4m2", "property": "optical response and colour of a metal", "method": {"name": "r²SCAN", "program": "dft", "known_error": "In our tests on 21 metals, its reflectance near 633 nm missed the measured one by 4 percentage points in the median, but by 19 to 28 in copper, TiN and AuAl₂, and in an earlier test by 38 in VN."}, "notes": ["The spectrum is that of independent particles, without local fields or spin–orbit coupling. The free electrons' damping isn't calculated, but taken as 0.1 eV. The transitions between bands are smeared by 0.1 eV, and their lifetimes, which would smooth peaks and dips, are left out.", "A reflectance is a flat surface's at normal incidence, and the colour is that of its mirror reflection in daylight. They and ε are means over polarisations. The film is free-standing and has that mean ε, and the sunlight is AM1.5G. The sphere is far smaller than the wavelength, and a value for a range is a mean over photon energy. The dip is the lowest clear local minimum from 390 to 750 nm, and its place is only rough.", "The lowest plasmon is taken as the first energy at which ε₁ rises through zero with an ε₂ under 2, or under 5 if that zero is sharp. The strongest peak of energy loss can lie far higher. Over 8 eV ε₁ often grazes zero, so the plasmon can be many eV wide, and another zero could have counted. Its energy hasn't been tested against measurement."], "values": {"unscreened_plasma_energy_of_free_electrons_eV": 3.37, "least_unscreened_plasma_energy_over_polarisations_eV": 2.08, "polarisation_of_plasmon_and_onset": "across c", "lowest_plasmon_eV": 12.01, "interband_onset_eV": null, "reflectance_percent": {"450 nm": 46, "550 nm": 49, "633 nm": 54, "650 nm": 55}, "permittivity_at_633_nm": {"ε1": -5.5, "ε2": 9.8}, "dip_in_reflectance": {"wavelength_nm": 500, "reflectance_percent": 42}, "interband_ε2": {"0.5 eV": 59, "0.75 eV": 45, "1 eV": 31, "1.25 eV": 23, "1.5 eV": 21, "2 eV": 9.5, "3 eV": 7.7, "5 eV": 5.4}, "plasmonic_quality_−ε1/ε2_at_633_nm": 0.56, "colour_CIELAB": {"L*": 76, "a*": 5, "b*": 5, "C*": 7}, "sunlight_absorbed_by_an_opaque_piece_percent": 42, "daylight_through_a_10_nm_film_percent": 45, "width_of_hyperbolic_range_eV": 0.0, "absorption_of_a_small_sphere_in_water_um2_per_um3": {"400 to 700 nm": 26, "700 to 1350 nm": 7.9}, "mean_interband_ε2_from_800_to_2500_nm": 33}, "structure": {"cell": {"a": 4.629, "c": 11.211}, "sites": [["Sr", "2g", 0, 0.5, 0.2707], ["Y", "1a", 0, 0, 0], ["Pd", "1c", 0.5, 0.5, 0.5], ["Pd", "1d", 0, 0, 0.5], ["Pd", "2g", 0, 0.5, 0.8549], ["Sn", "1b", 0.5, 0.5, 0], ["Sn", "2g", 0, 0.5, 0.6192]], "relaxed_in": "r²SCAN", "starting_structure": "a calculated one from the Alexandria database"}, "ground_state": {"method": "r²SCAN", "program": "dft", "energy_above_hull_meV_per_atom": 45, "magnetic_order": "none"}, "notes_on_the_results": {"notes": ["The free electrons' plasma energy is 3.37 eV (3.9 across c and 2.1 along c). The plasmon is given for light polarised across c, where the crystal conducts best. That polarisation's ε₁ first rises through zero at 1.97 eV, but with an ε₂ of 9.7 that is too damped to count as a plasmon. The lowest zero that is sharp, or has little loss, is the plasmon at 12.01 eV.", "Up to 8 eV, the mean ε₂ of the transitions between bands has a local peak of 9.4 at 2.7 eV. For light polarised across c, the ε₂ of the transitions between bands is already over 1 at 0.3 eV, the lowest energy that is looked at, so no onset is given. A clear window, in which it stays under 1 just above the plasmon, is looked for only where the plasmon lies under 5 eV.", "At 633 nm, by axis, ε is −0.04 + 9.7i across c and −16 + 10i along c. Depending on the polarisation, it reflects 42% across c and 79% along c, a contrast of 37 points.", "The absorption of a small sphere of it in water has no strong, clear peak between 0.5 and 5 eV, but rises to 78 μm² per μm³ by 5 eV. The sphere's plasmon needs ε₁ near −3.5 and a small ε₂.", "From 1.97 eV to 2.84 eV, ε₁ is negative for one polarisation and positive for another, and that is the widest of several such stretches. But to count as hyperbolic it has to be larger in size than ε₂ in both, and no such range is 0.05 eV wide. Within that stretch it comes nearest at 2.52 eV, where ε is 3.7 + 8.6i across c and −5.6 + 6.3i along c."]}, "run_times": {"this_property": ["r²SCAN single point with independent-particle optics (10 atoms, 256 k-points, 128-point k-mesh for the optics, 179 bands, k·p interpolation between the k-points): 2.4 min on 4 vCPUs (AMD EPYC)."]}}